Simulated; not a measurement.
{"formula": "NaPuCl6", "space_group": "P-31m", "property": "relaxed structure and formation energy", "method": {"name": "r²SCAN+rVV10", "program": "dft", "known_error": "On compounds of Pa to Cm in our tests, with or without rVV10, it missed over 50 measured formation enthalpies by 0.07 to 0.08 eV per atom and 147 volumes by 2.2% on average."}, "notes": ["A learned potential took the relaxation's first steps, and DFT finished it. No distortion of lower symmetry was looked for, except any that an order of spins or orbitals brings, so the crystal may be unstable against one.", "The values with spin–orbit coupling rest on a further run, with no atom moved and the spins started along c. All the others leave it out. With Pa to Cm we haven't tested the coupling's effect on the formation energy against measurement, and it can differ much between functionals and between programs.", "The hull is built from a list of measured and predicted phases of these elements, in the same method. Most of those were relaxed by a learned potential and then loosely by DFT, which in a few left the potential's cell as it was.", "In our tests the cohesive energies of Th to Cm missed by up to 1 eV per atom.", "The density takes Pu's mass number as 244.", "The formation energy is relative to bcc Na, distorted δ-Pu (not its usual form, antiferromagnetic in r²SCAN+rVV10, unlike the real metal) and Cl₂ molecules.", "Our list of phases has no other structure of this formula, so none was compared.", "A partly filled 5f shell has several states in r²SCAN, and a calculation can end in one that is up to 0.1 eV per atom above the lowest, with another gap and another ranking of the magnetic orders.", "The moments on plutonium are the spins alone, without the orbital moment, which opposes the spin and is usually as large or larger. The real moments on plutonium, and their order, may be quite different, or they may vanish.", "Plutonium has no stable isotope, so this crystal is radioactive.", "Its gap is called direct or indirect in the zone of the magnetic cell, which is twice as large as the crystal's primitive cell and folds its bands. r²SCAN puts the filled 5f levels of plutonium too high and the empty ones too low, so the real gap may be much wider than r²SCAN's, as it was by 1.5 to 2 eV in our tests of three dioxides.", "r²SCAN+rVV10 can choose the wrong magnetic order, or give one to a crystal that really has none."], "caution": "Some of these results are doubtful; see the notes after them.", "structure": {"cell": {"a": 6.274, "c": 7.025}, "sites": [["Na", "1a", 0, 0, 0], ["Pu", "1b", 0, 0, 0.5], ["Cl", "6k", 0.319, 0, 0.2823]], "relaxed_in": "r²SCAN+rVV10", "before_relaxation": {"source": "a calculated one from the Alexandria database", "space_group": "P-31m", "cell": {"a": 6.923, "c": 7.213}, "sites": [["Na", "1a", 0, 0, 0], ["Pu", "1b", 0, 0, 0.5], ["Cl", "6k", 0.2912, 0, 0.2889]]}}, "values": {"formation_energy_eV_per_atom": -1.806, "energy_above_hull_meV_per_atom": 102, "cohesive_energy_eV_per_atom": 3.39, "band_gap_eV": 1.05, "gap_is_direct": false, "least_direct_gap_eV": 1.08, "density_g_per_cm3": 3.33, "volume_Å3_per_atom": 29.93, "magnetic_order": "antiferromagnetic", "kind_of_order_is_decided_in_this_method": false, "net_moment_μB_per_formula_unit": 0.0, "formation_energy_with_spin_orbit_eV_per_atom": -1.854, "band_gap_with_spin_orbit_eV": 1.12, "dimensions_of_bonding": 1, "is_polar": false, "nearest_neighbours_Å": {"Pu–Cl": 2.52, "Na–Cl": 2.82}, "neighbours": {"Na": "6 Cl at 2.82 Å [NaCl₆ octahedron, angles 76 to 104°]", "Pu": "6 Cl at 2.52 Å [PuCl₆ octahedron, angles 87 to 93°]", "Cl": "1 Pu at 2.52 Å and 1 Na at 2.82 Å"}, "shortest_distances_of_other_pairs_Å": {"Na–Pu": 3.51}, "lowest_mixture_of_other_formulas": [{"formula": "PuCl4", "space_group": "C2/c", "share_of_atoms": 0.625, "formation_energy_eV_per_atom": -2.151, "structure_is_by_analogy": true}, {"formula": "NaCl", "space_group": "Fm-3m", "share_of_atoms": 0.25, "formation_energy_eV_per_atom": -2.147, "structure_is_from": "the Materials Project"}, {"formula": "Cl2", "space_group": "Cmce", "share_of_atoms": 0.125, "formation_energy_eV_per_atom": -0.207, "structure_is_from": "the Materials Project"}], "energy_above_that_mixture_meV_per_atom": 102}, "notes_on_the_results": {"notes": ["The lowest orders that were compared lie within 1 meV per magnetic atom of each other, so in this method the crystal would order only below about 10 K, if at all, unless other pairs of spins couple more strongly.", "Through its 6 Cl, Na shares faces with 2 Pu. Through its 6 Cl, Pu shares faces with 2 Na.", "The strongest bonds, judged by their lengths, form chains, and the shortest contact between those is Cl–Cl at 3.70 Å.", "The magnetic order is undecided, since the lowest states are too close to rank with confidence.", "The gap depends on the order: in r²SCAN+rVV10 and on the same k-points, another state, with a net moment of 3.0 μB per formula unit, has a gap that is 0.11 eV narrower."]}, "run_times": {"relaxation_and_ground_state": ["The learned potential PET-OMat, first guess at the structure, which DFT may not use (8 atoms): 6 s on 4 vCPUs (AMD EPYC).", "r²SCAN+rVV10 single point, 7 runs (spin-polarised): from 24 s (8 atoms, 4×4×4 k-mesh, light settings) to 93 s (8 atoms, 4×4×4 k-mesh) on 4 vCPUs (Intel Xeon), summing to 6.2 min.", "r²SCAN+rVV10 single point, 5 runs (16 atoms, spin-polarised, light settings): from 18 s (32 k-points) to 72 s (48 k-points) on 16 vCPUs (Intel Xeon), summing to 2.8 min.", "r²SCAN+rVV10 relaxation, 4 runs (spin-polarised): from 53 s (8 atoms, 192 k-points, 2 steps) to 1.8 min (16 atoms, 96 k-points, 2 steps) on 16 vCPUs (Intel Xeon), summing to 5.5 min.", "r²SCAN+rVV10 single point with band energies, 4 runs (16 atoms, spin-polarised): from 25 s (18 k-points, bands at 11 k-points) to 79 s (96 k-points, bands at 75 k-points) on 16 vCPUs, summing to 3.1 min.", "r²SCAN+rVV10+SOC single point with band energies (16 atoms, 18 k-points, bands at 11 k-points): 6.0 min on 16 vCPUs (Intel Xeon).", "Together these used 5.1 vCPU-hours."]}}